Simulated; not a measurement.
{"formula": "Al(SeH)Se", "space_group": "Pma2", "property": "refractive index and optical absorption", "method": {"name": "r²SCAN+rVV10 by independent particles, moved to HSE06's gap, without excitons, local fields, phonons or spin–orbit coupling", "program": "dft", "known_error": "In our tests on 54 crystals with direct gaps over 1.2 eV, it missed the refractive index measured below the gap by 3% on average, while Abbe numbers were about a quarter too high, and absorption near the edge was often only half the measured."}, "notes": ["Local fields would lower the index and the absorption most for light polarised perpendicular to its chains.", "The onsets share the error of HSE06's gap. In our tests on 150 semiconductors to which it gave 1 to 4 eV, HSE06 missed the measured gap by 0.3 eV on average, and was up to about 1 eV too narrow in ionic ones.", "The remaining notes are on the crystal's structure and ground state.", "The gap in r²SCAN+rVV10 is typically 20 to 30% too narrow, by our tests."], "caution": "Some of these results are doubtful; see the notes after them.", "structure": {"cell": {"a": 6.122, "b": 5.003, "c": 5.634}, "sites": [["Al", "2a", 0, 0, 0], ["H", "2c", 0.25, 0.038, 0.4495], ["Se", "2c", 0.25, 0.2535, 0.2613], ["Se", "2c", 0.25, 0.7379, 0.7831]], "relaxed_in": "r²SCAN+rVV10", "starting_structure": "a calculated one from the Alexandria database"}, "values": {"refractive_index_at_long_wavelengths": 2.24, "electronic_permittivity": 5.03, "refractive_index_at_589_nm": 2.34, "refractive_index_at_589_nm_by_polarisation": {"along a": 2.28, "along b": 2.33, "along c": 2.41}, "birefringence_at_long_wavelengths": 0.099, "birefringence_at_589_nm": 0.126, "abbe_number": 18, "onset_of_direct_absorption_at_1_per_μm_eV": 3.88, "onset_above_band_gap_eV": 0.07, "onset_of_direct_absorption_at_10_per_μm_eV": 4.37, "direct_absorption_at_589_nm_per_μm": 0, "efficiency_of_an_ideal_solar_cell_0.5_μm_thick_by_direct_absorption_percent": 0.1}, "ground_state": {"method": "r²SCAN+rVV10", "program": "dft", "energy_above_hull_meV_per_atom": 10, "magnetic_order": "none"}, "notes_on_the_results": {"notes": ["Every transition is moved up by 0.47 eV, which makes the least direct gap 3.83 eV, as in HSE06. The band gap in HSE06 is 3.80 eV, and without phonons nothing is absorbed between the two.", "The transition across r²SCAN+rVV10's least direct gap, at Γ, is allowed: its Kane energy 2|p|²/m is 3.00 eV, as a mean over polarisations (0.00 along a, 9.0 along b and 0.00 along c). That is summed over the 2 transitions within about 0.03 eV of the lowest.", "Some polarisation reaches 1 per μm at 3.84 eV, and at 4.23 eV all of them do, a spread of 0.39 eV. By axis, it is first reached at 4.23 eV along a, 3.84 eV along b and 3.96 eV along c.", "Up to 11 eV, the mean ε₂, smoothed by 0.1 eV, has a peak of 10 at 6.7 eV.", "Spin–orbit coupling, which is left out, narrows the band gap by 0.07 eV, and may move the onsets by as much."]}, "run_times": {"this_property": ["HSE06 single point with band energies (8 atoms, 36 k-points, bands at 7 k-points): 17 s on 16 vCPUs (Intel Xeon).", "r²SCAN+rVV10 single point with independent-particle optics (8 atoms, 96 k-points, 48-point k-mesh for the optics, 70 bands, k·p interpolation between the k-points): 43 s on 4 vCPUs (Intel Xeon).", "r²SCAN+rVV10 single point with independent-particle optics (8 atoms, 96 k-points, 1 k-point for the optics, 16 empty bands): 21 s on 4 vCPUs (Intel Xeon).", "Together these used 8.8 vCPU-minutes."]}}